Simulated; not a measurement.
{"film": "amorphous Hf₂Si₂O₅N₂", "guest": "Rb", "method": "Plane-wave PAW DFT in our DFT code, at Γ, in fixed periodic cells with one added atom of the guest. Many starts were proposed by a learned potential, and r²SCAN found every structure here, with a cutoff of 330 eV, coarse grids and a held total spin. Energies are single points at those structures, with a free spin and the program's search for lower electronic states, in r²SCAN, r²SCAN+rVV10 and PBEsol at 570 eV, and in HSE06 and DD-PBE0 at 510 eV. (The cutoffs are smooth, and the program's warnings quote their upper ends, 10% higher.) Another method may prefer another site, spin or path than r²SCAN's. DD-PBE0 is PBE0 with 1/ε∞ of exact exchange, here 0.27. A full shell with a wide gap was tested for a magnetic state only in r²SCAN. There is no spin–orbit coupling, and no thermal or zero-point term. A cell's highest filled and lowest empty Kohn–Sham levels are given where they lie at the guest, shifted for its images, which can put them outside the gap.", "cells": "The film is modelled by 6 periodic cells, with no surface, which were chosen from 12 for a low energy, a wide gap and few dangling bonds. First the learned potential PET-MAD-S 1.6 quenched them from the melt at a median rate of about 70 K/ps, with springs to keep hot anions from pairing. r²SCAN, in an earlier build of our DFT code, then aged each by keeping whichever of over 100 local disturbances lowered it, and r²SCAN+rVV10 relaxed it to zero stress. This record uses 2 of them.", "check_against_measurements": "We found no measured energy of solution or charge level to check these against. Ten ions' bonds in silica, two silicate glasses and As₂Se₃ were a mean of 3.7% from those in X-ray absorption, and mostly too long, which missed our mark of 3%. The measured ions have compensating charges nearby, which these lack, and six are in a glass of another composition.", "known_errors": "Cells scatter by a median 0.14 eV, and in 10 trials another seed's first search moved the stablest energy by a mean of 0.15 eV (each about 6% of a typical one), and at worst by 0.65 eV. In cells four times as large, 9 energies at charge +1 moved by a mean of 0.02 eV (about 1%), 16 at +2 by 0.10 eV (2%), and 10 at higher charges by 0.25 eV (5%), and at worst by 0.53 eV. About a tenth of charged sites have a potential that is centred away from the guest, and can be further off. VASP's r²SCAN, at the same structures, differed from 21 energies of solution by a mean of 0.04 eV (1.5%). A search twice as hard found a site over 0.1 eV lower for 16 of 81 charges, and ended that much higher for 3. Real films have rarer and deeper sites, and other defects, than a few small cells do, and their density may differ.", "film_alone": {"atoms_in_a_cell": {"Hf": 20, "N": 20, "O": 50, "Si": 20}, "density_g_per_cm3": 6.31, "r²SCAN_permittivity_at_Γ_as_a_median_of_three_cells": {"static": 11.9, "optical": 3.76}, "gap_at_Γ_eV": {"r²SCAN": 3.48, "r²SCAN+rVV10": 3.44, "PBEsol": 3.03, "HSE06": 4.38, "DD-PBE0": 5.3}}, "definitions": "An energy of solution is that of moving one atom from its own crystal (bcc Rb, relaxed in each semilocal method on a dense mesh), or from the vacuum, to the lowest site found in a cell. Any electrons go to or from the middle of that method's gap. A real contact sets another Fermi level, and each eV higher adds the charge × 1 eV, so a negative energy needn't mean that the metal dissolves. A charge is the whole cell's, and needn't be the guest's oxidation state. Its images are corrected by Kumagai and Oba's scheme. Charges from 0 to +1 were tried. A learned potential relaxed over 100 starts in a cell, in its voids and its bonds, and at each charge r²SCAN relaxed the lowest few and some others. In cell 1 r²SCAN also started from low sites found there for K. The guest replaces no atom, so a slow reaction with the film could end lower. A charge has values only if r²SCAN leaves no loose electron, hole or spin in the film in at least half of the cells, though the film's own bonds may take up or give a pair of electrons. A level under 0 or over the gap lies in a band. Two of the film's atoms count as bonded up to 0.33 Å over their covalent radii's sum, unless both are Si, Ge, B or P and they share two or more N, O or C neighbours. A bond is listed as broken or made only if their distance also changes by over 0.5 Å, and a metal's contacts with metals, Si or Ge aren't listed.", "stablest_charge_at_mid-gap": {"r²SCAN": "+1", "r²SCAN+rVV10": "+1", "PBEsol": "+1", "HSE06": "+1", "DD-PBE0": "+1"}, "its_mean_energy_of_solution_eV": {"from_its_crystal": {"r²SCAN": -1.55, "r²SCAN+rVV10": -1.89, "PBEsol": -1.47}, "from_the_free_atom": {"r²SCAN": -2.3, "r²SCAN+rVV10": -2.72, "PBEsol": -2.3, "HSE06": -2.07, "DD-PBE0": -2.13}}, "references'_moments_μB": {"the_free_atom": 1.0}, "methods_agree_on": {"the_sign_from_its_crystal": true, "the_sign_from_the_free_atom": true}, "by_charge": {"+1": {"mean_from_its_crystal_eV": {"r²SCAN": -1.55, "r²SCAN+rVV10": -1.89, "PBEsol": -1.47}, "mean_from_the_free_atom_eV": {"r²SCAN": -2.3, "r²SCAN+rVV10": -2.72, "PBEsol": -2.3, "HSE06": -2.07, "DD-PBE0": -2.13}, "r²SCAN_lowest_sites": {"cell 1": {"from_its_crystal_eV": -0.67, "charge_correction_in_that_eV": 0.21, "film's_bonds_changed": "none", "neighbours_Å": "O 2.70, O 2.73, O 2.75, O 2.75, O 2.76, O 2.76, O 2.83, O 2.94, N 3.09", "guest's_Bader_charge_e": 0.83, "cell's_moment_μB": 0, "atoms_within_3.6_Å_of_the_guest_xyz": "O -1.22 -1.58 -1.82; O -1.78 0.75 1.93; O 0.82 1.74 1.96; O 2.49 -0.54 1.04; O -0.12 -1.60 2.24; O -0.15 0.49 -2.71; O -2.40 0.71 -1.32; O 0.25 2.85 -0.65; Si -1.65 -0.20 -2.47; N 1.90 -1.42 -1.98; Hf -0.28 0.35 3.09; Si 1.44 -0.11 -2.95; N -1.39 -3.18 0.29; Si -0.94 -3.11 -1.33; Hf 3.41 -0.34 -0.88; N 2.36 1.20 -2.37"}, "cell 2": {"from_its_crystal_eV": -2.43, "charge_correction_in_that_eV": 0.24, "film's_bonds_changed": "none", "neighbours_Å": "O 2.87, O 3.02, O 3.07, O 3.19, N 3.25, O 3.44, N 3.51, Hf 4.11", "guest's_Bader_charge_e": 0.89, "cell's_moment_μB": 0, "atoms_within_3.6_Å_of_the_guest_xyz": "O 2.49 1.13 -0.86; O -0.13 -2.22 2.04; O -1.01 -2.49 -1.48; O 0.75 1.67 -2.61; N -1.82 0.98 -2.51; O -2.65 -1.76 1.30; N 1.37 -3.23 -0.13; N -0.46 0.41 3.46"}}}}, "charges_with_no_value": {"0": "In r²SCAN an electron lies in the film, away from the guest, in most or all of the cells."}, "run_times": ["the guest's starting places, by geometry alone, 2 runs: 11 to 15 s each on 4 vCPUs (AMD EPYC 9755).", "relaxations with a learned potential, and not DFT, 8 runs (111 atoms): 4 to 23 s each on one shared H100.", "relaxations at each charge, in r²SCAN at the searches' cutoff, in our DFT code, 2 runs (111 atoms): 37 to 48 s each on one H100.", "relaxations at each charge, in r²SCAN at the searches' cutoff, in our DFT code (111 atoms): 51 s on 4 vCPUs (AMD EPYC).", "single points in r²SCAN, then r²SCAN+rVV10, then PBEsol, with the search for lower states, in our DFT code, 4 runs (110 to 111 atoms): 100 to 221 s each on 8 vCPUs (AMD EPYC, AMD EPYC 9755).", "single points in HSE06, then DD-PBE0, with the search for lower states, in our DFT code, 2 runs (110 atoms): 17 to 23 s each on one H200.", "relaxations of the film with the guest taken out, in r²SCAN at the searches' cutoff, in our DFT code, 2 runs (110 atoms): 70 to 114 s each on 4 vCPUs (AMD EPYC 9755).", "single points in HSE06, then DD-PBE0, with the search for lower states, in our DFT code, 2 runs (111 atoms): 18 to 22 s each on one H100.", "the free atom in r²SCAN, in our DFT code (1 atoms): 24 s on 8 vCPUs (AMD EPYC).", "the free atom in r²SCAN+rVV10, in our DFT code (1 atoms): 31 s on 8 vCPUs (AMD EPYC).", "the free atom in PBEsol, in our DFT code (1 atoms): 10 s on 8 vCPUs (AMD EPYC).", "the free atom in HSE06, in our DFT code (1 atoms): 27 s on 8 vCPUs (AMD EPYC).", "the free atom in DD-PBE0, in our DFT code (1 atoms): 44 s on 8 vCPUs (AMD EPYC 9755).", "the guest's own crystal, relaxed in r²SCAN, in our DFT code (1 atoms): 12 s on 8 vCPUs (AMD EPYC).", "the guest's own crystal, relaxed in r²SCAN+rVV10, in our DFT code (1 atoms): 15 s on 8 vCPUs (AMD EPYC).", "the guest's own crystal, relaxed in PBEsol, in our DFT code (1 atoms): 9 s on 8 vCPUs (AMD EPYC)."]}